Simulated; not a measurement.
{"formula": "CrPSe4", "space_group": "C2/m", "property": "electronic permittivity and Born charges", "method": {"name": "HSE06 perturbation theory, with the ions held, on the structure from r²SCAN+rVV10, in its magnetic order", "program": "dft", "known_error": "In our tests of HSE06 on 15 magnetic insulators, beside four in which it gave no value or didn't finish, the electronic permittivity was typically 6% from the measured one, and no crystal's mean error was much over 10%, except in two compounds of Eu, whose values were 20 and 51% too high, but no tested crystal was made of layers or chains."}, "notes": ["The indices and the reflectance, at normal incidence, hold well below the gap and above the vibrations, and the polarisability is by Clausius and Mossotti's relation. A single permittivity is a mean over directions, and the single index and the reflectance follow from the mean electronic permittivity. The principal indices are listed lowest first, and the birefringence is their spread.", "Tensors have x along a and y in the plane of a and b, and a Born tensor is that of the atom at its site's listed position, with a row for each direction of the field. An element's sites are numbered in the structure's order.", "The structure's stability wasn't tested in HSE06.", "The remaining notes are on the crystal's structure and ground state.", "Without a U, the gap in r²SCAN+rVV10 of a compound with moments on an open d shell can be several times too narrow.", "r²SCAN+rVV10 can choose the wrong magnetic order, or give one to a crystal that really has none."], "caution": "Some of these results are doubtful; see the notes after them.", "values": {"electronic_permittivity": 7.88, "refractive_index": 2.81, "principal_refractive_indices": [2.331, 2.925, 3.106], "birefringence": 0.775, "reflectance_below_the_gap": 0.225, "electronic_polarisability_Å3_per_formula_unit": 23.4, "electronic_permittivity_tensor": [[9.63, 0, -0.3], [0, 8.56, 0], [-0.3, 0, 5.46]], "born_charges_e": [{"site": "Cr", "mean": 1.74, "tensor": [[1.77, 0, 0.17], [0, 2.66, 0], [-0.35, 0, 0.78]]}, {"site": "P", "mean": 2.29, "tensor": [[4.0, 0, -0.56], [0, 2.38, 0], [-0.14, 0, 0.49]]}, {"site": "Se1", "mean": -0.46, "tensor": [[-0.44, 0, 0.07], [0, -1.02, 0], [0.26, 0, 0.07]]}, {"site": "Se2", "mean": -1.43, "tensor": [[-2.64, 0, -0.44], [0, -1.39, 0], [-0.23, 0, -0.27]]}, {"site": "Se3", "mean": -1.07, "tensor": [[-1.35, 0.34, 0.38], [0.4, -1.31, 0.17], [0.23, 0.1, -0.53]]}]}, "structure": {"cell": {"a": 11.559, "b": 7.596, "c": 6.42, "beta": 91.39}, "sites": [["Cr", "4g", 0, 0.2457, 0], ["P", "4i", 0.2046, 0, 0.8396], ["Se", "4i", 0.1255, 0, 0.1568], ["Se", "4i", 0.3989, 0, 0.8004], ["Se", "8j", 0.1345, 0.2401, 0.6979]], "relaxed_in": "r²SCAN+rVV10", "starting_structure": "a calculated one, made by putting other elements into a structure from the Materials Project or the Crystallography Open Database and relaxing it with the learned potential PET-OMat"}, "ground_state": {"method": "r²SCAN+rVV10", "program": "dft", "energy_above_hull_meV_per_atom": 0, "magnetic_order": "antiferromagnetic"}, "notes_on_the_results": {"notes": ["Those differ slightly, which adds to the error of any difference between the runs, and can by itself fail a check.", "The field's first k-mesh was too coarse, so HSE06's response is from a finer one.", "Light that passes straight through the layers has indices of 2.925 and 3.100, which differ by 0.175.", "Where the gap without exact exchange is narrow or closed, as it is here, HSE06's electronic permittivity can be far off."]}, "run_times": {"this_property": ["HSE06 single point (24 atoms, 18 k-points, spin-polarised): 80 s on 16 vCPUs (Intel Xeon).", "HSE06 DFPT permittivity and Born charges with their ground state (24 atoms, 18 k-points, spin-polarised): 1.8 h on 32 vCPUs (Intel Xeon).", "PBEsol+U single point (24 atoms, 18 k-points, spin-polarised): 21 s on 4 vCPUs (AMD EPYC).", "PBEsol+U single point (24 atoms, 75 k-points, spin-polarised): 13 s on 16 vCPUs (AMD EPYC).", "PBEsol+U single point with band energies, 2 runs (24 atoms, 75 k-points, spin-polarised): 20 s (bands at 18 k-points) and 38 s (bands at 105 k-points) on 16 vCPUs (AMD EPYC).", "HSE06 DFPT permittivity and Born charges with their ground state (24 atoms, 64 k-points, further k-points of its own for the field's response, spin-polarised): 2.5 h on 32 vCPUs (Intel Xeon).", "Together these used 138 vCPU-hours."]}}